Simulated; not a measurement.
{"formula": "MgGeAs2", "space_group": "I-42d", "property": "large polarons", "method": {"name": "r²SCAN, by Fröhlich's model and Feynman's solution of it, from the band masses, the Born charges and the vibrations at Γ", "program": "dft", "known_error": "In our tests on six simple semiconductors and halides, the electrons' coupling lay within 20% of the value that follows from measurements in five (listed by Devreese, arXiv:cond-mat/0004497) and was half of it in CuCl (whose measured phonon we took from memory), and holes, edges of d or f bands and compounds of Pb, Bi or Po weren't tested."}, "notes": ["Spin–orbit coupling is left out. Where an edge is made of the levels of As, other than s levels, it can change that carrier's mass severalfold, and the other values change with the mass.", "Masses are in electron masses, at the polar phonons' energy from each band edge, and α is the Fröhlich coupling. The model leaves out short-range forces, which can trap a carrier whatever its α.", "The remaining notes are on the crystal's structure and ground state.", "The gap in r²SCAN is typically 20 to 30% too narrow, by our tests."], "caution": "Some of these results are doubtful; see the notes after them.", "values": {"electron_frohlich_coupling": 0.11, "electron_polaron_binding_meV": 4.1, "electron_polaron_mass_m_e": 0.11, "hole_frohlich_coupling": 0.179, "hole_polaron_binding_meV": 6.7, "hole_polaron_mass_m_e": 0.3, "mean_longitudinal_polar_phonon_meV": 37}, "structure": {"cell": {"a": 5.963, "c": 11.097}, "sites": [["Mg", "4a", 0, 0, 0], ["Ge", "4b", 0, 0, 0.5], ["As", "8d", 0.2753, 0.25, 0.125]], "relaxed_in": "r²SCAN", "starting_structure": "a calculated one from the Materials Project"}, "ground_state": {"method": "r²SCAN", "program": "dft", "energy_above_hull_meV_per_atom": 8, "magnetic_order": "none"}, "notes_on_the_results": {"notes": ["ε∞ is 10.03 and ε₀ is 12.1, and 1/ε∞ − 1/ε₀, as a mean over directions, is 0.0173. The longitudinal polar modes that screen most lie at about 37 meV.", "Electrons, at Γ: the conductivity mass is 0.11, and α uses ⟨√m⟩² = 0.11. Summed over the polar modes, α is 0.11, and with a mean phonon of 37 meV the length √(ħ/2mω) is 30.8 Å. The polaron is bound by 4.1 meV, and its mass is 0.11.", "Holes, at Γ: the conductivity mass is 0.29, and α uses ⟨√m⟩² = 0.28. Summed over the polar modes, α is 0.18, and with a mean phonon of 37 meV the length √(ħ/2mω) is 19.1 Å. The polaron is bound by 6.7 meV, and its mass is 0.30. With the band's anisotropy, the coupling adds to the polaron's mass, to first order, as α = 0.21 would in a round band. By direction and band, the masses run from about 0.094 to 0.45 or more, so one mass stands for them only roughly.", "Each band within 0.12 eV of an edge is calculated out to 0.4 Å⁻¹ from it, and interpolated smoothly between the calculated directions. The conductivity mass is from the carriers' mean squared speed in those bands, by Boltzmann's weights. Their kT is set to two fifths of the phonons' energy, so that a parabolic band's current would be carried at that energy.", "For the coupling and the range of masses, a band is taken as a parabola in each direction, which understates α and the polaron's mass where it flattens further out. Where it doesn't reach the phonons' energy, the parabola is fitted where it comes nearest to that, and is rough. In the coupling, a split-off band counts by its Boltzmann factor at 300 K, or is left out if it's over 0.04 eV away and flat in some direction. A polaron's mass is the conductivity mass times the factor that Feynman's whole solution gives for the ellipsoid that best fits its band.", "With so narrow a calculated gap, ε∞ and a light band's mass can be far off, and the polarons' values with them."]}, "run_times": {"this_property": ["r²SCAN DFPT Γ-point phonons, permittivity and Born charges with their ground state (8 atoms, 147 k-points, 256-point k-mesh for the field's response in a reduced basis): 9.6 min on 16 vCPUs (AMD EPYC).", "r²SCAN DFPT permittivity and Born charges with their ground state (8 atoms, 432 k-points, 1,176-point k-mesh for the field's response in a reduced basis): 21 min on 16 vCPUs (AMD EPYC).", "r²SCAN single point with band energies, 2 runs (8 atoms, 75 k-points): 11 s (bands at 11 k-points) and 30 s (bands at 49 k-points) on 4 vCPUs.", "Together these used 8.3 vCPU-hours."]}}